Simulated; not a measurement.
{"formula": "GeB4O7", "space_group": "Pmn2_1", "property": "dielectric response", "method": {"name": "r²SCAN perturbation theory, at 0 K", "program": "dft", "known_error": "In our tests against measurements, in r²SCAN, electronic permittivities of main-group and closed-shell compounds were typically 4% too high (65 crystals), and static ones under 20 were 4% off (85, mostly measured at room temperature)."}, "notes": ["The indices and the reflectance, at normal incidence, hold well below the gap and above the vibrations, and the polarisability is by Clausius and Mossotti's relation. A single permittivity is a mean over directions, and the single index and the reflectance follow from the mean electronic permittivity. The principal indices are listed lowest first, and the birefringence is their spread.", "Tensors have x along a and y in the plane of a and b, and a Born tensor is that of the atom at its site's listed position, with a row for each direction of the field. An element's sites are numbered in the structure's order.", "The listed frequencies are harmonic, at Γ and transverse, with each degenerate set given once. Stability away from Γ wasn't calculated.", "The static permittivity is for a cell that keeps its shape, so it leaves out any part from a piezoelectric strain.", "The remaining notes are on the crystal's structure and ground state.", "The gap in r²SCAN is typically 20 to 30% too narrow, by our tests."], "structure": {"cell": {"a": 10.705, "b": 4.404, "c": 4.212}, "sites": [["Ge", "2a", 0, 0.1745, 0], ["B", "4b", 0.1227, 0.6724, 0.3801], ["B", "4b", 0.2496, 0.8264, 0.8468], ["O", "2a", 0, 0.7861, 0.2727], ["O", "4b", 0.135, 0.3509, 0.2941], ["O", "4b", 0.1413, 0.7128, 0.7086], ["O", "4b", 0.2215, 0.8655, 0.2027]], "relaxed_in": "r²SCAN", "starting_structure": "a calculated one from the Alexandria database"}, "values": {"static_permittivity": 10.6, "electronic_permittivity": 3.52, "ionic_permittivity": 7.04, "refractive_index": 1.88, "principal_refractive_indices": [1.847, 1.887, 1.894], "birefringence": 0.046, "reflectance_below_the_gap": 0.093, "electronic_polarisability_Å3_per_formula_unit": 10.8, "static_permittivity_tensor": [[10.7, 0, 0], [0, 12.6, 0], [0, 0, 8.42]], "electronic_permittivity_tensor": [[3.59, 0, 0], [0, 3.56, 0], [0, 0, 3.41]], "born_charges_e": [{"site": "Ge", "mean": 3.01, "tensor": [[3.03, 0, 0], [0, 3.21, 0.18], [0, 0.17, 2.79]]}, {"site": "B1", "mean": 2.65, "tensor": [[2.41, 0.23, 0.2], [-0.22, 2.84, 0.11], [0.12, 0.1, 2.7]]}, {"site": "B2", "mean": 2.61, "tensor": [[3.05, -0.19, -0.15], [-0.17, 2.23, 0.12], [-0.12, 0.18, 2.55]]}, {"site": "O1", "mean": -1.95, "tensor": [[-2.24, 0, 0], [0, -2.15, 0.71], [0, 0.58, -1.47]]}, {"site": "O2", "mean": -2.03, "tensor": [[-2.3, 0.07, -0.71], [0.18, -2.28, -0.45], [-0.59, -0.36, -1.5]]}, {"site": "O3", "mean": -1.9, "tensor": [[-1.9, -0.22, -0.46], [-0.13, -1.51, -0.38], [-0.26, -0.39, -2.28]]}, {"site": "O4", "mean": -1.85, "tensor": [[-1.63, -0.36, 0.34], [-0.31, -1.8, -0.14], [0.31, -0.11, -2.13]]}], "infrared_active_frequencies_cm-1": [111, 144, 149, 165, 179, 202, 247, 258, 286, 286, 301, 327, 367, 430, 438, 461, 486, 493, 505, 557, 560, 622, 627, 636, 639, 655, 672, 721, 726, 744, 789, 795, 797, 819, 822, 862, 865, 869, 885, 933, 949, 952, 979, 986, 998, 1018, 1110, 1126, 1136, 1205, 1224, 1354], "permittivity_that_each_adds": [0.03, 1.93, 0.04, 0.32, 1.05, 0.64, 0.02, 0.03, 0.0, 0.02, 0.0, 0.04, 0.02, 0.04, 0.0, 0.0, 0.01, 0.01, 0.0, 0.02, 0.0, 0.02, 0.03, 0.0, 0.03, 0.14, 0.07, 0.05, 0.23, 0.41, 0.29, 0.01, 0.3, 0.08, 0.06, 0.03, 0.09, 0.01, 0.12, 0.13, 0.12, 0.09, 0.03, 0.04, 0.02, 0.05, 0.1, 0.0, 0.01, 0.09, 0.14, 0.01], "other_optical_frequencies_cm-1": [139, 212, 270, 324, 403, 490, 533, 611, 650, 735, 756, 810, 924, 945, 1018, 1100, 1194], "highest_polar_longitudinal_frequency_cm-1": 1361}, "ground_state": {"method": "r²SCAN", "program": "dft", "energy_above_hull_meV_per_atom": 33, "magnetic_order": "none"}, "notes_on_the_results": {"notes": ["Of the 7.04 that the ions add to the mean permittivity, 1.93 comes from the vibration at 144 cm⁻¹ (kinetic energy 66% Ge and 25% O), 1.05 from that at 179 cm⁻¹ (61% Ge and 31% O) and 0.64 from that at 202 cm⁻¹ (65% Ge and 26% O). The polar vibrations' mean frequency, weighted by what each adds and taken over inverse squares, is 208 cm⁻¹.", "The lowest optical vibration's kinetic energy is 98% Ge, and the highest one's 64% B and 36% O."]}, "run_times": {"this_property": ["r²SCAN DFPT Γ-point phonons, permittivity and Born charges with their ground state (24 atoms, 60 k-points, further k-points of its own for the field's response): 32 s on 16 vCPUs (AMD EPYC)."]}}